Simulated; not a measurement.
{"formula": "PdSc7Br12", "space_group": "R-3", "property": "relaxed structure and formation energy", "method": {"name": "r²SCAN+rVV10", "program": "dft"}, "notes": ["A learned potential took the relaxation's first steps, and DFT finished it. No distortion of lower symmetry was looked for, except any that an order of spins or orbitals brings, so the crystal may be unstable against one.", "The hull is built from a list of measured and predicted phases of these elements, in the same method. Most of those were relaxed by a learned potential and then loosely by DFT, which in a few left the potential's cell as it was.", "In our tests the cohesive energies of 22 transition metals missed by 0.4 eV per atom on average, and a compound carries its elements' errors in proportion.", "A label such as Sc1 counts that element's sites, in the structure's order.", "Our list of phases has no other structure of this formula, so none was compared.", "Without a U, the gap in r²SCAN+rVV10 of a compound with moments on an open d shell can be several times too narrow.", "r²SCAN+rVV10 can choose the wrong magnetic order, or give one to a crystal that really has none."], "caution": "Some of these results are doubtful; see the notes after them.", "values": {"formation_energy_eV_per_atom": -1.682, "energy_above_hull_meV_per_atom": 12, "cohesive_energy_eV_per_atom": 4.27, "band_gap_eV": 0.26, "gap_is_direct": false, "least_direct_gap_eV": 0.38, "density_g_per_cm3": 4.34, "volume_Å3_per_atom": 26.42, "magnetic_order": "ferromagnetic", "kind_of_order_is_decided_in_this_method": false, "net_moment_μB_per_formula_unit": 1.0, "dimensions_of_bonding": 3, "is_polar": false, "nearest_neighbours_Å": {"Pd–Sc": 2.54, "Sc–Br": 2.72}, "neighbours": {"Pd": "6 Sc at 2.54 Å [octahedron]", "Sc1": "6 Br at 2.72 Å [ScBr₆ octahedron]", "Sc2": "1 Pd at 2.54 Å and 5 Br at 2.73 to 2.84 Å", "Br1": "3 Sc (1 at 2.73, 1 at 2.80 and 1 at 2.84 Å)", "Br2": "3 Sc (1 at 2.72, 1 at 2.77 and 1 at 2.78 Å)"}, "shortest_distances_of_other_pairs_Å": {"Sc–Sc": 3.58}, "lowest_mixture_of_other_formulas": [{"formula": "ScBr2", "space_group": "R3m", "share_of_atoms": 0.9, "formation_energy_eV_per_atom": -1.782, "structure_is_from": "Alexandria"}, {"formula": "ScPd", "space_group": "Pm-3m", "share_of_atoms": 0.1, "formation_energy_eV_per_atom": -0.901, "structure_is_from": "the Materials Project"}], "energy_above_that_mixture_meV_per_atom": 12}, "structure": {"cell": {"a": 13.901, "c": 9.472}, "sites": [["Pd", "3a", 0, 0, 0], ["Sc", "3b", 0, 0, 0.5], ["Sc", "18f", 0.0468, 0.167, 0.8459], ["Br", "18f", 0.0215, 0.5862, 0.6605], ["Br", "18f", 0.0515, 0.1811, 0.3376]], "relaxed_in": "r²SCAN+rVV10", "before_relaxation": {"source": "a guess, made by putting other elements into another crystal's structure, and relaxing or resizing it with learned potentials", "space_group": "R-3", "cell": {"a": 14.121, "c": 9.61}, "sites": [["Pd", "3a", 0, 0, 0], ["Sc", "3b", 0, 0, 0.5], ["Sc", "18f", 0.0453, 0.1661, 0.8515], ["Br", "18f", 0.0214, 0.5847, 0.6573], ["Br", "18f", 0.0499, 0.174, 0.3373]]}}, "notes_on_the_results": {"notes": ["Through its 6 Br, Sc1 shares edges with 6 Sc. Through its 5 Br, Sc2 shares edges with 2 Sc, and corners with 6 Sc (Sc–Br–Sc 81 to 177°). That count leaves out Pd.", "The formation energy is relative to fcc Pd (ferromagnetic in r²SCAN+rVV10, unlike the real metal; the moments lower that metal by about 10 meV per Pd atom), hcp Sc (ferromagnetic in r²SCAN+rVV10, unlike the real metal; the moments lower that metal by about 40 meV per Sc atom) and solid Br₂.", "The relaxed crystal is itself among the listed phases, one built by analogy with a form of NiSc₇Br₁₂.", "The magnetic order is undecided, since the lowest states are too close to rank with confidence. The spins lie 8.6 Å or more apart and hardly couple, so they would be paramagnetic at all but the lowest temperatures.", "The band gap is indirect, from the zone-boundary point k = (0, 1, 0.5) to the zone-boundary point k = (0.5, 0.5, 0). Both edges of the gap belong to the majority spin. The least direct gap within one spin lies at a point near k = (0.37, 0.48, 0.12). Here k is in the reciprocal axes of the conventional cell."], "on_the_method": {"known_error": "On compounds with a large volume per atom in our tests, it missed measured formation enthalpies by 0.06 eV per atom and volumes by 1.7% on average. Its competing phases and elements may have used any of our builds. Put on one zero, their energies agreed within 0.13 meV per atom in nine of ten, but about one magnetic run in fifty ended in another state."}}, "run_times": {"relaxation_and_ground_state": ["The learned potential PET-MAD, first guess at the structure, which DFT may not use (20 atoms): 8 s on 4 vCPUs (AMD EPYC).", "r²SCAN+rVV10 single point, 10 runs: from 12 s (20 atoms, 54 k-points, light settings) to 2.6 min (40 atoms, 64 k-points, spin-polarised) on 16 vCPUs, summing to 6.1 min.", "r²SCAN+rVV10 relaxation (20 atoms, 32 k-points, spin-polarised, 5 steps): 30 s on 16 vCPUs (Intel Xeon).", "r²SCAN+rVV10 single point with band energies, 4 runs (20 atoms, 128 k-points, spin-polarised): from 31 s (bands at 52 k-points) to 49 s (bands at 18 k-points) on 16 vCPUs (Intel Xeon), summing to 2.7 min.", "Together these used 2.5 vCPU-hours."]}}